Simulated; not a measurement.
{"step": "CHCHCHCH* + O* → CHCHCHC* + OH*", "face": "Ru(0001)", "about": "Part of a network of reactions for the thermal atomic layer deposition of Ru on itself. The slab was cut from the crystal at rev-vdW-DF2's lattice (a = 2.711, c = 4.276 Å), and is 6.4 Å thick, with its lowest 50% of atoms held. In rev-vdW-DF2's tests of this slab with Cl, CO and an adatom, a finer k-mesh than the energies' moved an energy of adsorption by up to 0.01 eV (0.5%), a wider cell (where the site was the same) by 0.01 eV (0.6%), and more held layers by 0.07 eV (3.3%), where the percentages are of those energies' mean size.", "method": "Plane-wave PAW DFT in our DFT code. rev-vdW-DF2 made the structures and vibrations, from starts that learned potentials proposed, and r²SCAN+rVV10, optB88-vdW and RPBE are single points on those structures. optB88-vdW is close kin to rev-vdW-DF2, so their agreement shows little, and RPBE has no dispersion, so it binds large fragments too weakly. A star marks what is adsorbed. Each fragment is alone in its cell on a clean face, where a film that grows is crowded and rough. Energies are electronic, with no zero-point energy unless they say so. The slab is Ru64, with its lowest 32 atoms held, in a cell of 1.02 nm² by 22.5 Å, with a dipole correction. Its k-mesh is 2×2 shifted for structures and 3×3 shifted for energies, which are extrapolated from a Gaussian smearing of 0.2 eV. Each energy had a search for lower electronic states. rev-vdW-DF2's also tested for a magnet, and the other methods have spin only where it found one. Wavenumbers are with the slab held still, so by the reduced mass the stretch of a bond to one of its atoms is too low, by up to about half where that atom is much the lighter. Reactants and products are each at their lowest found, and apart, from runs that aren't among those timed here. Atoms count as bonded within 1.22 times the sum of their covalent radii plus 0.1 Å, and hollows of different stacking aren't told apart.", "search": "The learned potential PET-MAD began 18 scans and 40 guesses with the bonds half made, and refined the lowest, which it also tried at 24 other places. Another learned potential climbed from 32 copies of the lowest tops. DFT tried 1 of the lowest paths, and a lower one may exist. Moves between sites and conformers are taken to be faster than the step. One calculator jumped between all these structures, which is the likely cause of any warning on its trajectory's energy.", "known_errors": ["Against 15 barriers of small molecules on Ru, Rh, Ir and NiAl, derived from measurements (three are those of functionals that match molecular beams, one of them RPBE), the mean absolute error was 0.41 eV (46% of the mean size) in rev-vdW-DF2, 0.50 (55%) in r²SCAN+rVV10, 0.35 (39%) in optB88-vdW and 0.16 (18%) in RPBE. On average rev-vdW-DF2 put the 7 from the gas 0.56 eV (77%) too low, the 5 splittings on the surface 0.29 eV (31%) too low and the 3 recombinations 0.28 eV (22%) too high. In rev-vdW-DF2, 29 differences between them of over 0.2 eV (0.87 on average) were 58% off, and 86% had the right sign. So rev-vdW-DF2 missed our pass mark (0.2 eV and 25%, with differences under 50% off and 85% right in sign). RPBE met it. Trends between faces are barely tested. No measured case had a halogen, a precursor or a large ligand, or was on Mo or a silicide.", "A random 162 steps were searched again on PET-MAD alone, about three times as hard and from another seed. In rev-vdW-DF2 its top was over 0.1 eV lower (about 14% of a typical barrier) in 24, and that much higher in 11. Only 10 of the lower ones were converged saddles that lead to the products, and those were at most 0.5 eV lower.", "As a test of the program alone, VASP made r²SCAN+rVV10 single points on the same structures for 1099 steps of smaller fragments without spin. Its barriers differed from our DFT code's by a mean 0.004 eV (0.6% of their mean size), and by at most 0.03."], "outcome": "The top is a saddle that was converged on DFT's forces, with a negative curvature along its mode. DFT relaxations from its two sides gave the structures before and after it. Those could stop at 0.05 eV/Å, so either may be a shelf and no true minimum.", "top_above_the_reactants_eV": {"rev-vdW-DF2": 1.47, "r²SCAN+rVV10": 1.6, "optB88-vdW": 1.51, "RPBE": 1.46, "range": "0.14 eV, 9% of their mean size (0.13 eV without RPBE)"}, "reaction_energy_eV": {"rev-vdW-DF2": 0.37, "r²SCAN+rVV10": 0.4, "optB88-vdW": 0.36, "RPBE": 0.32, "range": "0.08 eV, 22% of their mean size (0.04 eV without RPBE)", "signs": "agree"}, "rates": {"about": "By transition-state theory, at kT/h over the highest in free energy of the top and the two sides, with no tunnelling, diffusion or count of equivalent paths. Where two fragments meet, a constant is per site, and is to be multiplied by both coverages. The adsorbate's atoms vibrate harmonically on a rigid slab, with imaginary modes and those under 50 cm⁻¹ raised to that, which understates the entropy of what is loosely bound.", "°C": [200, 300, 400], "forward": {"rev-vdW-DF2_zero_point_change_to_the_top_eV": -0.13, "rev-vdW-DF2_prefactor_over_the_top_at_300_°C_per_s": "1.3e+13", "log10_rate_constant_per_s": {"rev-vdW-DF2": [-1.3, 1.3, 3.1], "r²SCAN+rVV10": [-2.6, 0.2, 2.2], "optB88-vdW": [-1.7, 1.0, 2.8], "RPBE": [-1.2, 1.4, 3.2], "range": [1.4, 1.2, 1.0], "range_without_RPBE": [1.3, 1.1, 0.9]}}, "backward": {"rev-vdW-DF2_zero_point_change_to_the_top_eV": -0.14, "rev-vdW-DF2_prefactor_over_the_top_at_300_°C_per_s": "4.1e+12", "log10_rate_constant_per_s": {"rev-vdW-DF2": [2.3, 4.1, 5.4], "r²SCAN+rVV10": [1.3, 3.3, 4.7], "optB88-vdW": [1.8, 3.7, 5.0], "RPBE": [1.9, 3.8, 5.1], "range": [1.0, 0.8, 0.7], "range_without_RPBE": [1.0, 0.8, 0.7]}}}, "in_rev-vdW-DF2": {"apart": {"CHCHCHCH*": "C to 3 Ru (×2); H to 1 Ru (×2); C to 1 Ru (×2)", "O*": "O to 3 Ru", "CHCHCHC*": "C to 3 Ru (×2); C to 1 Ru (×2)", "OH*": "O to 3 Ru"}, "along_the_path": {"before": {"eV_against_the_top_on_the_structures_mesh": -1.15, "parting_C1–H2_Å": 1.12, "forming_H2–O9_Å": 2.43, "bonded": "C to 3 Ru (×2); C to 1 Ru (×2); H to 1 Ru; O to 3 Ru"}, "top": {"eV_against_the_top_on_the_structures_mesh": 0.0, "parting_C1–H2_Å": 1.48, "forming_H2–O9_Å": 1.3, "bonded": "C to 3 Ru (×2); H to 1 Ru; C to 1 Ru (×2); O to 3 Ru"}, "after": {"eV_against_the_top_on_the_structures_mesh": -1.01, "parting_C1–H2_Å": 4.27, "forming_H2–O9_Å": 0.97, "bonded": "C to 3 Ru (×2); C to 1 Ru (×2); O to 3 Ru"}}, "at_the_top": {"bonds_to_the_slab_Å": {"C1–Ru(s)": [2.03, 2.08, 2.13], "H2–Ru(s)": [1.93], "C3–Ru(s)": [2.27], "C5–Ru(s)": [2.33], "C7–Ru(s)": [2.06, 2.14, 2.21], "O9–Ru(s)": [2.05, 2.14, 2.17]}, "own_bonds_Å": {"C1–C3": 1.44, "C3–H4": 1.09, "C3–C5": 1.46, "C5–H6": 1.09, "C5–C7": 1.44, "C7–H8": 1.15}, "bader_charge_e": -1.49, "bader_charges_e": {"C1": -0.56, "H2": 0.39, "C3": -0.08, "H4": 0.06, "C5": -0.07, "H6": 0.06, "C7": -0.41, "H8": 0.03, "O9": -0.92}, "work_function_eV": {"clean": 5.3, "with_it": 4.74}, "d_band_centre_of_the_bonded_atoms_when_clean_eV": -1.46, "largest_move_of_a_slab_atom_Å": 0.13, "wavenumbers_cm-1": "1616i 195 219 284 293 329 375 432 435 465 494 523 663 725 762 782 831 953 1056 1116 1157 1281 1324 1395 2504 3046 3061", "structure_Å": "C1 0.00 0.00 1.38; H2 -0.64 1.27 1.79; C3 0.70 -0.97 2.18; H4 1.46 -0.72 2.92; C5 0.01 -2.26 2.23; H6 0.26 -2.99 3.00; C7 -1.24 -2.30 1.51; H8 -2.07 -2.91 1.99; O9 -1.38 2.29 1.44; Ru(s) -1.36 -0.79 0.10; Ru(s) 1.46 -0.78 0.05; Ru(s) 0.14 1.59 0.05; Ru(s) 0.12 -3.15 0.08; Ru(s) -2.65 -3.15 0.03; Ru(s) -2.70 1.55 0.06; Ru(s) -1.28 3.93 0.07"}}, "run_times": ["a search for a fragment's poses with the learned potential PET-MAD (72 atoms): 506 s on 16 vCPUs (AMD EPYC).", "a search for a step's saddles with the learned potential PET-MAD (73 atoms): 1,161 s on 16 vCPUs (AMD EPYC).", "rev-vdW-DF2 search for a saddle and its ends in our DFT code, with the learned potential PET-MAD choosing the steps (73 atoms): 546 s on 16 vCPUs (AMD EPYC).", "rev-vdW-DF2 relaxation of a slab in our DFT code (64 atoms): 29 s on 16 vCPUs (AMD EPYC).", "rev-vdW-DF2 single point on a slab in our DFT code, with a search for lower electronic states, 3 runs (64 to 73 atoms): 16 to 310 s each on 16 vCPUs (AMD EPYC).", "r²SCAN+rVV10 single point on a slab in our DFT code, with a search for lower electronic states, 2 runs (64 to 73 atoms): 130 to 193 s each on 16 vCPUs (AMD EPYC).", "optB88-vdW single point on a slab in our DFT code, with a search for lower electronic states, 2 runs (64 to 73 atoms): 32 to 55 s each on 16 vCPUs (AMD EPYC).", "RPBE single point on a slab in our DFT code, with a search for lower electronic states, 2 runs (64 to 73 atoms): 24 to 59 s each on 16 vCPUs (AMD EPYC).", "searches for saddles and their ends with a learned potential, and not DFT (73 atoms): 13 s on one shared H100.", "rev-vdW-DF2 force constants of an adsorbate by finite differences in our DFT code, 2 runs (73 atoms): 434 to 471 s each on 16 vCPUs (AMD EPYC)."]}